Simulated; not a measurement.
{"formula": "PbMoO4", "space_group": "I4_1/a", "property": "relaxed structure and ground state", "method": {"name": "LDA", "program": "dft", "in_general": "The crystal is relaxed with density functional theory in a plane-wave PAW code, using LDA, the local density approximation, with spin. DFT starts from a learned potential's guess (PET-MAD or PET-OMat) where that lies near the starting structure, and from the starting structure too where the guess goes far. A few collinear magnetic orders are tried wherever a moment survives, and the relaxation keeps the starting symmetry unless such an order lowers it. All this is at 0 K, for perfectly ordered crystals, without zero-point energy, spin–orbit coupling, a Hubbard U or long-range dispersion forces.", "caveats": ["Spin–orbit coupling, which is left out, may narrow this gap. In our tests on 186 insulators with lead, pooled over methods from PBE and r²SCAN to hybrids and G₀W₀, it took 0.3 eV off the gap in the median, and up to 1.4.", "Its PAW files were made for PBE, and in tests two programs' LDA formation energies typically differed by 0.01 eV per atom, and by 0.02 in oxides."]}, "structure": {"origin_choice": 2, "cell": {"a": 5.371, "c": 11.711}, "sites": [["Pb", "4a", 0, 0.25, 0.125], ["Mo", "4b", 0, 0.25, 0.625], ["O", "16f", 0.1468, 0.0178, 0.7086]], "relaxed_in": "LDA", "starting_structure": "a measured one from the Crystallography Open Database", "before_relaxation": {"space_group": "I4_1/a", "origin_choice": 2, "cell": {"a": 5.431, "c": 12.106}, "sites": [["Pb", "4a", 0, 0.25, 0.125], ["Mo", "4b", 0, 0.25, 0.625], ["O", "16f", 0.1366, 0.0148, 0.7061]]}}, "values": {"volume_Å3_per_atom": 14.08, "density_g_per_cm3": 7.22, "formation_energy_eV_per_atom": -2.056, "band_gap_eV": 2.36, "least_direct_gap_eV": 2.53, "magnetic_order": "none"}, "measured": ["Measured at an unlisted temperature: a = 5.431 Å and c = 12.106 Å (Leciejewicz, Zeitschrift für Kristallographie 121, 158, 1965; COD 9008105). The relaxed volume is 5.4% smaller. In the measured cell, the relaxed fractional coordinates put every atom within 0.07 Å of its measured place."], "notes_on_the_results": {"notes": ["Relaxed PbMoO₄: space group I4_1/a, 12 atoms in the primitive cell, 14.08 Å³ per atom, 7.22 g/cm³", "Neighbours: Pb has 8 O (4 at 2.55 and 4 at 2.57 Å) [PbO₈ triangular dodecahedron]. Mo has 4 O at 1.77 Å [MoO₄ tetrahedron]. O has 1 Mo at 1.77 Å and 2 Pb at 2.55 and 2.57 Å. The shortest Pb–Mo distance is 3.80 Å, Pb–Pb 3.97 Å and Mo–Mo 3.97 Å.", "Formation energy: −2.056 eV per atom, from fcc Pb (space group Fm-3m), bcc Mo (space group Im-3m) and O₂ molecules.", "Magnetism: no moments survive from a start with parallel spins.", "Band gap (LDA): 2.36 eV, indirect, from a point near k = (0.36, 0.42, 0.01) to a point near k = (0.47, 0.03, 0.06). The least direct gap is 2.53 eV, at a point near k = (0.47, 0, 0). Spin–orbit coupling, which is left out, may narrow this gap. In our tests on 186 insulators with lead, pooled over methods from PBE and r²SCAN to hybrids and G₀W₀, it took 0.3 eV off the gap in the median, and up to 1.4. Here k is in the reciprocal axes of the conventional cell."]}, "run_times": {"this_calculation": ["LDA single point, 2 runs (12 atoms): 4 s (245 k-points) and 9 s (75 k-points, spin-polarised) on 4 vCPUs (Intel Xeon).", "LDA relaxation (12 atoms, 75 k-points, 10 steps): 25 s on 4 vCPUs (Intel Xeon).", "LDA single point with band energies, 3 runs (12 atoms, 75 k-points): from 3 s (bands at 15 k-points) to 21 s (bands at 82 k-points) on 4 vCPUs (Intel Xeon), summing to 38 s.", "Together these used 5.1 vCPU-minutes."]}}